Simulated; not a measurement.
{"material": "amorphous Ga₀.₉Al₀.₁O₀.₉₁N₀.₃₉ on Si", "family": "amorphous insulators on silicon, germanium and other cubic channels", "design": {"channel": "Si", "host": "Ga", "guest": "Al", "share": 0.1, "nitrogen": 0.3}, "what": "one cell of amorphous Ga₀.₉Al₀.₁O₀.₉₁N₀.₃₉", "formula": "Al6Ga50N22O51", "method": "Quenched from the melt with the learned potential PET-MAD, which also gave the vibrations, and relaxed with its cell in r²SCAN (our DFT code). The gap with vibrations is from one snapshot, so its difference from the gap at rest is noisy. A gap is at Γ. It passes over one filled level for every 20 anions, and up to as many empty ones that are spread over fewer than ten atoms. The optical permittivity is from r²SCAN in VASP.", "check_against_measurements": {"summary": "This method failed its check, against internal photoemission from one group on 12 channels and photoemission from seven groups on silicon. Between channels, a change in the insulator's conduction edge over the channel's valence edge was 0.68 eV off (root mean square), where 0.5 was allowed and predicting no change gives 0.70. A change of insulator was 0.69 eV off for electrons, against 0.64, and 0.87 for holes, against 0.92. Without silica, both were about twice as far off as predicting no change. Against internal photoemission, the conduction edges of insulators other than silica lay 0.5 eV too low on silicon, on average, and 0.5 eV too high on germanium. Barriers for holes were 0.7 eV too high on average, and Al₂O₃'s and HfO₂'s on silicon 0.9 to 2.3 eV too high. Nine of the alloy channels weren't compared, SiGe among them. The channel's gap, which the barrier for electrons subtracts, is unchecked, as are the density, the permittivity and the bonds.", "properties": {}}, "caveats": ["By our own rule, a cell is partly crystallised if its cations' strongest Bragg peak is over half a perfect crystal's. Glassy ones have 0.15 to 0.4 of it, and some lie between.", "The hybrid's gaps of these glasses can miss those of real films by about 2 eV either way. Silica's is 9.9 eV against a measured 8.9 (Afanas'ev and Stesmans, 2000)."], "quench_ps": 14.7, "partly_crystallised": false, "density_g_cm3": 4.729, "optical_permittivity_zz": 3.85, "gap_ev": {"r2scan": 1.923, "hse06": 2.867, "dielectric_dependent_pbe0": 3.676, "dielectric_dependent_pbe0_with_vibrations": 3.462}, "cations": {"Al": {"anions_around": 4.167, "median_bond_angstrom": 1.775}, "Ga": {"anions_around": 4.08, "median_bond_angstrom": 1.907}}, "largest_force_left_ev_angstrom": 0.045, "structure_from_learned_potential": {"lattice_angstrom": [[11.867, 0.0, 0.0], [0.0, 11.867, 0.0], [0.0, 0.0, 11.867]], "sites_fractional": [["Ga", 0.2785, 0.2408, 0.3878], ["Ga", 0.3144, 0.0574, 0.5997], ["Ga", 0.3395, 0.1772, 0.8674], ["O", 0.1438, 0.3308, 0.0407], ["O", 0.2742, 0.6243, 0.5306], ["Ga", 0.8364, 0.7832, 0.9822], ["Al", 0.5325, 0.5321, 0.6725], ["O", 0.2032, 0.4267, 0.6592], ["Ga", 0.5846, 0.2856, 0.7881], ["Ga", 0.9927, 0.3219, 0.4299], ["O", 0.4927, 0.4805, 0.3046], ["Ga", 0.7566, 0.5183, 0.0843], ["O", 0.2328, 0.8679, 0.929], ["O", 0.2568, 0.5185, 0.87], ["Ga", 0.8145, 0.9163, 0.5928], ["N", 0.9932, 0.4268, 0.2934], ["Ga", 0.8726, 0.9319, 0.3405], ["O", 0.2509, 0.5848, 0.3119], ["N", 0.8159, 0.5813, 0.6591], ["O", 0.6054, 0.4412, 0.7596], ["O", 0.0032, 0.1686, 0.6697], ["N", 0.4522, 0.9946, 0.5609], ["Ga", 0.0946, 0.8575, 0.5704], ["Ga", 0.3513, 0.8269, 0.0182], ["Ga", 0.8271, 0.4021, 0.2958], ["N", 0.0012, 0.7504, 0.9628], ["O", 0.2672, 0.1965, 0.5492], ["Ga", 0.625, 0.5303, 0.3808], ["O", 0.5993, 0.9387, 0.7873], ["Ga", 0.7453, 0.9391, 0.8449], ["N", 0.3737, 0.4624, 0.1002], ["N", 0.6157, 0.1701, 0.403], ["Ga", 0.9125, 0.2966, 0.7085], ["N", 0.6676, 0.8192, 0.5726], ["O", 0.397, 0.4837, 0.6716], ["O", 0.7021, 0.4679, 0.2306], ["Ga", 0.5346, 0.9307, 0.1845], ["N", 0.4352, 0.7047, 0.9682], ["O", 0.0081, 0.6009, 0.4806], ["O", 0.8519, 0.2643, 0.3702], ["O", 0.0248, 0.1883, 0.1723], ["O", 0.0836, 0.9526, 0.8091], ["Ga", 0.2496, 0.9189, 0.7828], ["Ga", 0.7625, 0.1339, 0.3827], ["O", 0.9465, 0.8358, 0.5996], ["O", 0.1592, 0.0053, 0.5792], ["Ga", 0.9804, 0.0593, 0.7787], ["Ga", 0.3316, 0.0621, 0.1791], ["Ga", 0.5261, 0.4492, 0.1519], ["Ga", 0.8966, 0.6694, 0.7721], ["Al", 0.2853, 0.7118, 0.3994], ["Al", 0.2972, 0.4813, 0.5593], ["Ga", 0.5469, 0.1929, 0.2662], ["O", 0.8297, 0.1488, 0.0326], ["O", 0.1701, 0.8096, 0.4404], ["Ga", 0.8867, 0.5208, 0.5306], ["O", 0.5861, 0.1705, 0.6928], ["Ga", 0.117, 0.6209, 0.9148], ["O", 0.2046, 0.8114, 0.6736], ["O", 0.4101, 0.8052, 0.7262], ["Al", 0.3068, 0.4019, 0.7768], ["O", 0.8357, 0.0054, 0.7344], ["O", 0.4141, 0.7626, 0.4672], ["Ga", 0.0884, 0.3364, 0.1918], ["Ga", 0.2057, 0.6706, 0.1858], ["N", 0.3454, 0.0499, 0.7671], ["O", 0.0351, 0.5379, 0.0249], ["N", 0.9638, 0.3868, 0.5794], ["Ga", 0.9321, 0.4544, 0.9423], ["Ga", 0.0979, 0.2875, 0.8979], ["O", 0.8268, 0.0143, 0.4708], ["Ga", 0.7443, 0.0386, 0.1051], ["Ga", 0.0344, 0.5812, 0.3352], ["N", 0.0953, 0.2025, 0.4081], ["O", 0.7793, 0.4923, 0.421], ["N", 0.3589, 0.1773, 0.0331], ["N", 0.8132, 0.6686, 0.1073], ["Ga", 0.5653, 0.8034, 0.4371], ["Ga", 0.0759, 0.8901, 0.957], ["N", 0.5943, 0.0769, 0.1445], ["Ga", 0.7578, 0.4694, 0.7709], ["O", 0.8267, 0.7921, 0.3351], ["Ga", 0.5626, 0.6957, 0.0457], ["Ga", 0.3326, 0.4519, 0.2931], ["N", 0.3968, 0.9341, 0.1149], ["Ga", 0.7717, 0.2731, 0.9542], ["Ga", 0.5065, 0.0452, 0.7044], ["O", 0.0237, 0.9537, 0.3348], ["O", 0.6171, 0.7978, 0.1453], ["Ga", 0.6963, 0.6642, 0.6013], ["O", 0.6258, 0.6839, 0.3447], ["Ga", 0.9771, 0.6684, 0.1035], ["Al", 0.9747, 0.116, 0.0488], ["O", 0.5561, 0.9252, 0.342], ["Ga", 0.0737, 0.0971, 0.2893], ["N", 0.7787, 0.3093, 0.7919], ["Ga", 0.5614, 0.8108, 0.7079], ["O", 0.3184, 0.3948, 0.4432], ["O", 0.1984, 0.0111, 0.2476], ["N", 0.7696, 0.924, 0.9975], ["O", 0.0128, 0.1549, 0.9078], ["Ga", 0.522, 0.1798, 0.0432], ["O", 0.6192, 0.2327, 0.9355], ["O", 0.8125, 0.0444, 0.2509], ["Ga", 0.334, 0.7471, 0.6105], ["O", 0.8003, 0.7828, 0.8218], ["O", 0.5513, 0.2972, 0.1511], ["O", 0.5903, 0.6588, 0.7268], ["O", 0.0265, 0.9819, 0.0663], ["N", 0.834, 0.3877, 0.0463], ["Ga", 0.1122, 0.1516, 0.5566], ["O", 0.225, 0.6672, 0.0347], ["O", 0.8302, 0.5616, 0.8795], ["N", 0.2428, 0.323, 0.2441], ["Al", 0.1496, 0.8734, 0.3032], ["O", 0.0474, 0.6155, 0.7655], ["O", 0.2254, 0.2732, 0.8194], ["Ga", 0.349, 0.5705, 0.9876], ["O", 0.4253, 0.308, 0.8213], ["Ga", 0.0623, 0.4701, 0.6933], ["O", 0.272, 0.7896, 0.2628], ["N", 0.0573, 0.7007, 0.2341], ["Ga", 0.3001, 0.3185, 0.09], ["O", 0.6051, 0.5472, 0.0522], ["N", 0.0058, 0.3858, 0.8183], ["Ga", 0.5032, 0.058, 0.4279], ["Ga", 0.7325, 0.7317, 0.2358], ["N", 0.3956, 0.1376, 0.3143], ["O", 0.5906, 0.5573, 0.5359]]}, "structure_after_r2scan": {"lattice_angstrom": [[12.105, -0.017, 0.029], [-0.017, 12.113, -0.196], [0.029, -0.196, 11.429]], "sites_fractional": [["Ga", 0.3032, 0.257, 0.389], ["Ga", 0.3096, 0.0635, 0.598], ["Ga", 0.3413, 0.1775, 0.8684], ["O", 0.1519, 0.3347, 0.0393], ["O", 0.2834, 0.6348, 0.5443], ["Ga", 0.8133, 0.792, 0.9945], ["Al", 0.539, 0.5225, 0.664], ["O", 0.206, 0.427, 0.6563], ["Ga", 0.5782, 0.2802, 0.7813], ["Ga", 0.9636, 0.3216, 0.4201], ["O", 0.501, 0.4944, 0.3082], ["Ga", 0.7468, 0.5295, 0.0687], ["O", 0.22, 0.8606, 0.9391], ["O", 0.2665, 0.4967, 0.8759], ["Ga", 0.8235, 0.9079, 0.5829], ["N", 0.9796, 0.414, 0.2809], ["Ga", 0.8851, 0.9423, 0.3384], ["O", 0.2786, 0.6137, 0.2959], ["N", 0.8225, 0.5829, 0.6789], ["O", 0.6082, 0.4294, 0.7503], ["O", 0.0022, 0.1636, 0.6668], ["N", 0.4417, 0.9939, 0.5591], ["Ga", 0.1096, 0.8667, 0.5579], ["Ga", 0.3232, 0.83, 0.0563], ["Ga", 0.8314, 0.373, 0.2277], ["N", 0.9664, 0.7485, 0.9517], ["O", 0.2619, 0.1993, 0.5379], ["Ga", 0.6459, 0.5385, 0.3709], ["O", 0.6023, 0.9404, 0.7907], ["Ga", 0.747, 0.9373, 0.8436], ["N", 0.379, 0.4549, 0.1096], ["N", 0.6206, 0.168, 0.4206], ["Ga", 0.9151, 0.2892, 0.7079], ["N", 0.6785, 0.8118, 0.5778], ["O", 0.4031, 0.4786, 0.6703], ["O", 0.7077, 0.4707, 0.2336], ["Ga", 0.5415, 0.9396, 0.1828], ["N", 0.4082, 0.7049, 0.0099], ["O", 0.0332, 0.5759, 0.491], ["O", 0.8247, 0.2739, 0.3531], ["O", 0.0317, 0.1887, 0.16], ["O", 0.081, 0.9436, 0.8035], ["Ga", 0.2427, 0.9255, 0.7966], ["Ga", 0.7638, 0.1344, 0.3886], ["O", 0.9629, 0.8464, 0.5687], ["O", 0.1605, 0.014, 0.5682], ["Ga", 0.9848, 0.0519, 0.7706], ["Ga", 0.3439, 0.0762, 0.1824], ["Ga", 0.5322, 0.4488, 0.1558], ["Ga", 0.8983, 0.6639, 0.8119], ["Al", 0.2957, 0.7092, 0.4125], ["Al", 0.2991, 0.4928, 0.5634], ["Ga", 0.5593, 0.2006, 0.2785], ["O", 0.8332, 0.153, 0.0297], ["O", 0.1952, 0.8198, 0.417], ["Ga", 0.8974, 0.5292, 0.5447], ["O", 0.5788, 0.1556, 0.6965], ["Ga", 0.1267, 0.5619, 0.9127], ["O", 0.2212, 0.8291, 0.6641], ["O", 0.4293, 0.8073, 0.7421], ["Al", 0.3112, 0.3912, 0.7704], ["O", 0.8444, 0.9915, 0.7328], ["O", 0.4249, 0.7632, 0.4679], ["Ga", 0.0937, 0.3344, 0.1975], ["Ga", 0.1711, 0.6654, 0.1928], ["N", 0.339, 0.0483, 0.7706], ["O", 0.0161, 0.5262, 0.0213], ["N", 0.9512, 0.3825, 0.5794], ["Ga", 0.9221, 0.4328, 0.9438], ["Ga", 0.1028, 0.2784, 0.8956], ["O", 0.8337, 0.0211, 0.4752], ["Ga", 0.7464, 0.0493, 0.1091], ["Ga", 0.9769, 0.5696, 0.3402], ["N", 0.0589, 0.2035, 0.4077], ["O", 0.8205, 0.559, 0.4094], ["N", 0.366, 0.181, 0.0377], ["N", 0.8019, 0.6731, 0.1078], ["Ga", 0.5746, 0.8085, 0.4398], ["Ga", 0.0626, 0.8736, 0.952], ["N", 0.5995, 0.0853, 0.1492], ["Ga", 0.7567, 0.4624, 0.7674], ["O", 0.8152, 0.8158, 0.3418], ["Ga", 0.5431, 0.6968, 0.0668], ["Ga", 0.3408, 0.4678, 0.2861], ["N", 0.4025, 0.9448, 0.1229], ["Ga", 0.7656, 0.2663, 0.952], ["Ga", 0.4998, 0.0314, 0.71], ["O", 0.0332, 0.9575, 0.322], ["O", 0.6189, 0.8057, 0.1426], ["Ga", 0.708, 0.6588, 0.605], ["O", 0.626, 0.6891, 0.3418], ["Ga", 0.9619, 0.6604, 0.0923], ["Al", 0.9738, 0.1087, 0.043], ["O", 0.5627, 0.9296, 0.347], ["Ga", 0.0731, 0.1048, 0.2842], ["N", 0.7835, 0.3077, 0.7923], ["Ga", 0.5786, 0.8015, 0.7239], ["O", 0.3313, 0.4112, 0.441], ["O", 0.2098, 0.0361, 0.2552], ["N", 0.7679, 0.9352, 0.002], ["O", 0.0197, 0.1482, 0.9031], ["Ga", 0.5257, 0.1843, 0.0486], ["O", 0.6164, 0.2357, 0.9338], ["O", 0.8228, 0.0534, 0.2514], ["Ga", 0.3526, 0.7624, 0.6194], ["O", 0.7739, 0.7756, 0.8282], ["O", 0.5624, 0.3009, 0.159], ["O", 0.59, 0.6491, 0.7233], ["O", 0.0176, 0.9756, 0.061], ["N", 0.817, 0.3839, 0.0573], ["Ga", 0.1079, 0.1556, 0.5455], ["O", 0.2004, 0.6299, 0.0381], ["O", 0.8155, 0.5434, 0.9001], ["N", 0.2432, 0.328, 0.2526], ["Al", 0.1648, 0.8997, 0.2897], ["O", 0.048, 0.5946, 0.7762], ["O", 0.2284, 0.266, 0.8122], ["Ga", 0.3406, 0.5665, 0.0071], ["O", 0.425, 0.3027, 0.816], ["Ga", 0.0615, 0.4599, 0.6831], ["O", 0.216, 0.811, 0.1801], ["N", 0.0264, 0.6737, 0.2377], ["Ga", 0.3018, 0.3176, 0.0943], ["O", 0.596, 0.5529, 0.0523], ["N", 0.0102, 0.3749, 0.8198], ["Ga", 0.5074, 0.0612, 0.4346], ["Ga", 0.7324, 0.7415, 0.2398], ["N", 0.4099, 0.1521, 0.3197], ["O", 0.618, 0.542, 0.532]]}, "run_times": ["r²SCAN and HSE06 on the channel's crystal in our DFT code (8 atoms): 26 s on 16 vCPUs (Intel Xeon).", "melt, quench and vibrations of the glass with PET-MAD, 6 runs (129 atoms): 1,239 to 4,733 s each on 4 vCPUs (AMD EPYC, Intel Xeon).", "r²SCAN relaxation of the glass in our DFT code, 6 runs (129 atoms): 116 to 1,002 s each on 16 vCPUs (AMD EPYC, Intel Xeon).", "levels of the glass in our DFT code, once with HSE06 and twice with dielectric-dependent PBE0, 6 runs (129 atoms): 725 to 1,958 s each on 16 vCPUs (AMD EPYC, Intel Xeon).", "melt and quench of the insulator on the channel with PET-MAD, 10 runs (247 atoms): 1,056 to 2,145 s each on 16 vCPUs (AMD EPYC).", "r²SCAN relaxation of the stack in our DFT code, 10 runs (247 atoms): 146 to 595 s each on 16 vCPUs (AMD EPYC, Intel Xeon)."]}